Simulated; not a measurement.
{"formula": "BaCaSi", "space_group": "Pnma", "property": "electronic permittivity and Born charges", "method": {"name": "HSE06 perturbation theory, with the ions held, on the structure from r²SCAN", "program": "dft", "known_error": "In our tests of HSE06 on 19 crystals without moments, the electronic permittivity was typically 2% from the measured one, and at worst 35% too low."}, "notes": ["The structure's stability wasn't tested in HSE06."], "caution": "Some of these results are doubtful; see the notes after them.", "structure": {"cell": {"a": 8.571, "b": 5.077, "c": 9.121}, "sites": [["Ba", "4c", 0.0272, 0.25, 0.1768], ["Ca", "4c", 0.1418, 0.25, 0.5755], ["Si", "4c", 0.2825, 0.25, 0.893]], "relaxed_in": "r²SCAN", "starting_structure": "a calculated one from the Materials Project"}, "values": {"electronic_permittivity": null, "refractive_index": null, "principal_refractive_indices": null, "birefringence": null, "reflectance_below_the_gap": null, "electronic_polarisability_Å3_per_formula_unit": null, "electronic_permittivity_tensor": null, "born_charges_e": null}, "ground_state": {"method": "r²SCAN", "program": "dft", "energy_above_hull_meV_per_atom": 0, "magnetic_order": "none"}, "notes_on_the_results": {"notes": ["The numbers that follow are only as calculated, and are too unsure to count as results. The response to a field didn't converge with the k-points of our usual mesh, and no finer one was run.", "Electronic permittivity ε∞, with the ions held: 11.56 along a, 12.12 along b and 11.94 along c, with a mean of 11.88. Well below the gap and above the vibrations, the mean gives a refractive index of 3.446, and the birefringence is 0.081.", "Born charges in e, as means over directions: Ba +2.44 (principal values +2.19, +2.53 and +2.61), Ca +1.68, Si −4.12.", "Where the gap without exact exchange is narrow or closed, as it is here, HSE06's electronic permittivity can be far off.", "The remaining notes are on the crystal's structure and ground state.", "In r²SCAN, a gap as narrow as this crystal's is often half the real one, or less."]}, "run_times": {"this_property": ["HSE06 single point (12 atoms, 24 k-points): 19 s on 16 vCPUs (AMD EPYC).", "HSE06 DFPT permittivity and Born charges with their ground state (12 atoms, 24 k-points): 18 min on 32 vCPUs (AMD EPYC).", "Together these used 9.9 vCPU-hours."]}}